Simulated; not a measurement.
{"formula": "Y3Fe5O12", "space_group": "Ia-3d", "property": "the electronic and static permittivities, Born charges and optical vibrations at Γ", "method": {"name": "the dielectric response, starting from the crystal as relaxed in r²SCAN+rVV10", "program": "our DFT code", "run_in": "r²SCAN+rVV10, with HSE06's ε∞", "as_run": ["Our DFT code calculated the vibrations at Γ and the Born charges in r²SCAN+rVV10, from the forces and the Berry phases with atoms moved, for the relaxed crystal, in its magnetic order. Perturbation theory here doesn't take that functional with spin, so the electronic permittivity is HSE06's, on the same structure. In our tests HSE06's electronic permittivity was 5% below the measured one in MnO, and 7 to 25% below PBEsol+U's in four oxides."], "by_quantity": ["birefringence: HSE06, on the structure from r²SCAN+rVV10, of the electrons alone, at long wavelengths; in size", "electronic permittivity: HSE06, on the structure from r²SCAN+rVV10", "refractive index: HSE06, on the structure from r²SCAN+rVV10, of the electrons alone, at long wavelengths"], "in_general": "Perturbation theory gives the electronic permittivity and, except in most magnets, the Born charges. Where it can't take the ground state's functional, another stands in. Harmonic vibrations give the ions' part. Against measurements, r²SCAN's electronic permittivity was typically 5% off (HSE06's 2%), at worst 31% high or 66% low, and the top frequency 3%. Across 120 crystals, r²SCAN's static permittivity was typically 4% off below 20, and 21% above. Our DFT code gives the electrons' response and force constants. A repeat uses VASP. Our own scripts take slopes where runs give only forces or Berry phases, impose symmetry and sum rules, find the modes, and apply Gonze and Lee's formulas."}, "notes": ["Our DFT code calculated the vibrations at Γ and the Born charges in r²SCAN+rVV10, from the forces and the Berry phases with atoms moved, for the relaxed crystal, in its magnetic order. Perturbation theory here doesn't take that functional with spin, so the electronic permittivity is HSE06's, on the same structure. In our tests HSE06's electronic permittivity was 5% below the measured one in MnO, and 7 to 25% below PBEsol+U's in four oxides."], "values": {"electronic_permittivity": "4.61 (in HSE06, on the structure from r²SCAN+rVV10)", "static_permittivity": 16.8, "refractive_index": "2.147 (in HSE06, on the structure from r²SCAN+rVV10)", "birefringence": "0 (in HSE06, on the structure from r²SCAN+rVV10)", "lowest_optical_vibration_at_Γ_in_cm⁻¹": "98 (in r²SCAN+rVV10)", "highest_vibration_at_Γ_without_the_longitudinal_shift_in_cm⁻¹": "719 (in r²SCAN+rVV10)", "highest_vibration_at_Γ_with_the_longitudinal_shift_in_cm⁻¹": 726}, "structure": {"cell": {"a": 12.317}, "sites": [["Y", "24c", 0.125, 0, 0.25], ["Fe", "16a", 0, 0, 0], ["Fe", "24d", 0.375, 0, 0.25], ["O", "96h", 0.0274, 0.057, 0.6503]], "relaxed_in": "r²SCAN+rVV10", "starting_structure": "a measured one from the Crystallography Open Database"}, "notes_on_the_results": {"notes": ["Electronic permittivity ε∞, with the ions held: 4.61. Well below the gap and above the vibrations, the mean gives a refractive index of 2.147.", "Born charges in e, as means over directions: Y +3.90, Fe1 +4.39, Fe2 +2.76 (principal values +2.40, +2.40 and +3.49), O −2.40 (principal values −3.24, −2.06 and −1.90).", "Static permittivity, with the ions free and the cell held: 16.8. Of the 12.1 that the ions add to the mean, 3.25 comes from the vibration at 300 cm⁻¹ (kinetic energy 59% O, 24% Fe and 17% Y), 2.07 from that at 319 cm⁻¹ (79% O and 19% Fe) and 1.11 from that at 140 cm⁻¹ (79% Y and 15% Fe). The lowest vibration that adds 0.1 or more is at 105 cm⁻¹ (69% Fe and 23% O), and adds 0.41. The polar vibrations' mean frequency, weighted by what each adds and taken over inverse squares, is 240 cm⁻¹. That leaves out those under 105 cm⁻¹, which together add only 0.10.", "Optical vibrations at Γ, without the longitudinal shift, run from 98 to 719 cm⁻¹, and number 237. The lowest one's kinetic energy is 63% Y, 24% Fe and 13% O, and the highest one's 86% O and 14% Fe. With the field that a long polar wave brings, the highest frequency in any direction is 726 cm⁻¹, and that vibration's kinetic energy is 78% O and 20% Fe.", "For comparison, the crystal was relaxed again and calculated wholly in PBEsol, with a U of 3.5 eV on Fe, without dispersion forces. Its volume there is 0.4% larger. That gives a mean electronic permittivity of 5.89 and a static one of 18.2, with the lowest vibration at 95 cm⁻¹."]}, "run_times": {"this_calculation": ["Our DFT code, r²SCAN+rVV10 finite-difference Γ-point phonons with their ground state (80 atoms, 3×3×3 k-mesh, spin-polarised): 41 min on 16 vCPUs (AMD EPYC).", "Our DFT code, r²SCAN+rVV10 single point with Berry-phase polarisation, 12 runs (80 atoms, 3×3×3 k-mesh, spin-polarised): 5.0 to 41 min each on 16 vCPUs, summing to 5.4 h.", "Our DFT code, HSE06 single point (80 atoms, 2×2×2 k-mesh, spin-polarised): 22 min on 16 vCPUs (AMD EPYC).", "Our DFT code, HSE06 DFPT permittivity and Born charges with their ground state (80 atoms, 2×2×2 k-mesh, spin-polarised): 2.7 h on 32 vCPUs (Intel Xeon).", "Our DFT code, PBEsol+U single point, 2 runs (80 atoms, spin-polarised): 31 s (3×3×3 k-mesh) and 2.8 min (4×4×4 k-mesh) on 16 vCPUs.", "Our DFT code, PBEsol+U relaxation (80 atoms, 3×3×3 k-mesh, spin-polarised, 5 steps): 1.9 min on 16 vCPUs (AMD EPYC).", "Our DFT code, PBEsol+U single point with band energies, 3 runs (80 atoms, 4×4×4 k-mesh, spin-polarised): from 69 s (bands at 2 k-points) to 99 s (bands at 8 k-points) on 16 vCPUs (AMD EPYC), summing to 4.2 min.", "Our DFT code, PBEsol+U DFPT Γ-point phonons, permittivity and Born charges with their ground state (80 atoms, 3×3×3 k-mesh, 4×4×4 k-mesh for the field's response in a reduced basis, spin-polarised): 45 min on 32 vCPUs (AMD EPYC).", "Together these used 214 vCPU-hours."]}}